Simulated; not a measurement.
{"formula": "Mg2In3CrS8", "space_group": "R-3m", "property": "magnetic ground state among collinear orders", "method": {"name": "r²SCAN", "program": "dft", "known_error": "On insulators without a U in our tests, it told rightly whether a magnet has a net moment or is an antiferromagnet in 124 of 135, missed measured ordered moments by 0.4 μB on average, and gave an order to 9 of 22 that really have none. Its competing phases and elements may have used one too. Put on one zero, their energies agreed within 0.13 meV per atom in nine of ten, but about one magnetic run in fifty ended in another state."}, "notes": ["The moments are spins alone, and a site's is that within a sphere whose radius is about 0.4 of its atom's shortest bond.", "A label such as S2 counts that element's sites, in the structure's order."], "caution": "Some of these results are doubtful; see the notes after them.", "values": {"magnetic_order": "antiferromagnetic", "kind_of_order_is_decided_in_this_method": true, "net_moment_μB_per_formula_unit": 0.0, "site_moments_μB": {"Cr": [2.82, -2.82], "S2": [0.03, -0.03]}, "list_of_orders": [{"order": "the ground state's order (spins opposed in all of the Cr–Cr pairs at 7.51 Å)", "energy_meV_per_magnetic_atom": -4.6}, {"order": "spins opposed in 2/3 of the Cr–Cr pairs at 7.51 Å", "energy_meV_per_magnetic_atom": -4.0}, {"order": "spins opposed in 1/3 of the Cr–Cr pairs at 7.51 Å", "energy_meV_per_magnetic_atom": -2.6}, {"order": "parallel spins", "energy_meV_per_magnetic_atom": 0}]}, "structure": {"cell": {"a": 7.549, "c": 18.365}, "sites": [["Mg", "6c", 0, 0, 0.3749], ["In", "9d", 0.5, 0, 0.5], ["Cr", "3a", 0, 0, 0], ["S", "6c", 0, 0, 0.2427], ["S", "18h", 0.1518, 0.8482, 0.08]], "relaxed_in": "r²SCAN", "starting_structure": "a calculated one from the Materials Project"}, "ground_state": {"method": "r²SCAN", "program": "dft", "energy_above_hull_meV_per_atom": 18}, "notes_on_the_results": {"notes": ["By their coarse meshes of k-points, the list's energies can be several meV off.", "Spins are opposed in all of the Cr–Cr pairs at 7.51 Å and in none at 7.55 Å. The spins form alternating (001) layers, 6.1 Å apart. With its spins parallel, the net moment is 3.00 μB per formula unit, which counts the spin outside the spheres too.", "This is the lowest state found from five collinear starts. The list's distances and energies, per Cr, are from rougher runs with fewer k-points, on the structure relaxed from parallel spins. With the full k-points, and relaxed only where that promised a gain, this state lies 4.6 meV per Cr below parallel spins. Relaxing this order promised next to no gain, so its structure is the one to which the parallel start relaxed. The list leaves out the state without moments, which lies at +2747.", "Without a U, the gap in r²SCAN of a compound with moments on an open d shell can be several times too narrow."]}}